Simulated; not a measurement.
{"formula": "Nb5Fe4Si4", "space_group": "I4/m", "property": "magnetic ground state among collinear orders", "method": {"name": "r²SCAN", "program": "dft", "known_error": "On metals of V to Ni other than oxides and halides in our tests, it told rightly whether a magnet has a net moment or is an antiferromagnet in 82 of 96, made strong magnets' net moments 14% too large on average, and gave moments to 13 of 22 that have no magnetic order. Its competing phases and elements may have used any of our builds. Put on one zero, their energies agreed within 0.13 meV per atom in nine of ten, but about one magnetic run in fifty ended in another state."}, "notes": ["The moments are spins alone, and a site's is that within a sphere whose radius is about 0.4 of its atom's shortest bond.", "r²SCAN puts the magnetic metals Cr, Fe and Co too low in energy beside many of their compounds, so one that has been made can seem unstable, most of all where that element is among its competing phases.", "Plain r²SCAN's moments in the antiferromagnetic metals that we tested were about right where the measured ones are large, but 1 to 2 μB too high where those are about 2 μB or less. Plain r²SCAN also gives moments, small or large, to many metals that have no magnetic order."], "caution": "Some of these results are doubtful; see the notes after them.", "values": {"magnetic_order": "antiferromagnetic", "kind_of_order_is_decided_in_this_method": false, "net_moment_μB_per_formula_unit": 0.0, "site_moments_μB": {"Fe": [2.6, -2.6]}, "list_of_orders": [{"order": "spins opposed in none of the Fe–Fe pairs at 2.57 Å and half at 4.99 Å", "energy_meV_per_magnetic_atom": -0.1}, {"order": "the ground state's order (spins opposed in none of the Fe–Fe pairs at 2.57 Å and all at 4.99 Å)", "energy_meV_per_magnetic_atom": -0.1}, {"order": "parallel spins", "energy_meV_per_magnetic_atom": 0}, {"order": "spins opposed in 1/4 of the Fe–Fe pairs at 2.57 Å and half at 4.99 Å", "energy_meV_per_magnetic_atom": 59}, {"order": "spins opposed in all of the Fe–Fe pairs at 2.57 Å and none at 4.99 Å", "energy_meV_per_magnetic_atom": 270}]}, "structure": {"cell": {"a": 10.414, "c": 3.452}, "sites": [["Nb", "2a", 0, 0, 0], ["Nb", "8h", 0.3002, 0.3721, 0], ["Fe", "8h", 0.099, 0.5831, 0], ["Si", "8h", 0.0603, 0.2496, 0]], "relaxed_in": "r²SCAN", "starting_structure": "a guess, made by putting other elements into another crystal's structure, and relaxing or resizing it with learned potentials"}, "ground_state": {"method": "r²SCAN", "program": "dft", "energy_above_hull_meV_per_atom": 16}, "notes_on_the_results": {"notes": ["By their coarse meshes of k-points, the list's energies can be several meV off.", "The magnetic order is undecided, since the lowest states are too close to rank with confidence. One of them has a net moment of 10.2 μB per formula unit, and the values are for another. Spins are parallel out to 4.38 Å, and opposed in all of the Fe–Fe pairs at 5.00 Å and in none at 5.52 Å. The spins form (100) layers 1.9 to 3.3 Å apart, two up and two down.", "This is the lowest state found from 13 collinear starts. The list's distances and energies, per Fe, are from rougher runs with fewer k-points, on the structure relaxed from parallel spins. With the two compared states relaxed and with the full k-points, this state lies 2.8 meV per Fe below parallel spins. The order that is lowest in the list has no final run to set against this one, so the pattern of the opposed spins is in doubt. The list leaves out further states, from +98 up."]}}